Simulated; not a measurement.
{"formula": "KAgCu2Cl4", "space_group": "I222", "property": "Bader charges", "method": {"name": "r²SCAN+rVV10, with Bader's analysis of the density", "program": "our DFT code", "known_error": "In our tests on over 100 crystals, our DFT code's and VASP's mean charges of an element differed by 0.01 e in the median, and by about 0.3 e at most, in perchlorates, where our DFT code's match a calculation with all the electrons."}, "notes": ["A Bader charge is not an oxidation state: in a salt it's usually smaller, and in an alloy it also counts how the atoms share the space.", "Our own script averages the atoms' charges, and gives any maximum of the density on a bond between two like atoms of a non-metal or metalloid to those atoms.", "The remaining notes are on the crystal's structure and ground state.", "r²SCAN binds monovalent Cu in halides too weakly against divalent Cu and the metal, by 0.3 to 0.5 eV for each Cu atom in our tests against measurement. So it makes the real CuCl, CuBr and CuI unstable, and halides with less Cu too stable.", "r²SCAN+rVV10 puts Cu's and Ag's filled d levels too high, so such a compound's gap is typically 1 to 2 eV too narrow, and can close."], "structure": {"cell": {"a": 6.685, "b": 7.366, "c": 7.576}, "sites": [["K", "2a", 0, 0, 0], ["Ag", "2c", 0, 0, 0.5], ["Cu", "4j", 0, 0.5, 0.1702], ["Cl", "8k", 0.2456, 0.3152, 0.8097]], "relaxed_in": "r²SCAN+rVV10", "starting_structure": "a calculated one from the Alexandria database"}, "values": {"mean_charges_e": {"K": 0.86, "Ag": 0.58, "Cu": 0.56, "Cl": -0.64}, "mean_basin_volumes_Å3": {"K": 19.9, "Ag": 21.1, "Cu": 16.5, "Cl": 27.7}}, "ground_state": {"method": "r²SCAN+rVV10", "program": "our DFT code", "energy_above_hull_meV_per_atom": 33, "magnetic_order": "none"}, "run_times": {"this_property": ["Our DFT code, r²SCAN+rVV10 single point with Bader charges (8 atoms, 6×6×6 k-mesh): 37 s on 4 vCPUs (Intel Xeon)."]}}